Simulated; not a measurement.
{"formula": "SrCaGeS4", "space_group": "P2_1/m", "property": "Seebeck coefficient against doping and temperature", "of": {"carriers": "holes"}, "method": {"name": "Boltzmann equation at a constant relaxation time, on HSE06's bands with spin–orbit coupling, as our own script fitted them to its levels and r²SCAN's", "program": "The DFT code and BoltzTraP2 26.3.1", "known_error": "In our only tests with gaps over 1 eV in r²SCAN, on three oxides and TiCoSb, whose gaps reach 2.2 eV, it fell short of all 14 measured coefficients, typically by a third."}, "notes": ["BoltzTraP2 interpolated the bands from 376 k-points that symmetry leaves distinct, and misses further points near the edges by about 1 meV.", "Each mass is that of one parabolic band with as many holes and the same conductivity or Seebeck coefficient.", "While one sign of carrier conducts, the coefficient depends on how the relaxation time changes with energy, and not on its length. The second set of values has scattering in proportion to the density of states, which in doped crystals missed measurements by more, nearly always falling short, and sometimes had the wrong sign.", "The highest power factor is sought among the dopings of 10¹⁷ to 10²¹ per cm³ that give the coefficient the carriers' own sign, and leave the Fermi level within 0.5 eV of the gap.", "Doping only moves the Fermi level in the static crystal's bands, which is crude at 10²¹ per cm³. Phonon drag and polarons are left out, and whether the crystal can be so doped or so heated isn't calculated.", "The remaining notes are on the crystal's structure and ground state.", "The gap in r²SCAN is typically 20 to 30% too narrow, by our tests."], "caution": "Some of these results are doubtful; see the notes after them.", "values": {"net_doping_per_cm3": [1e+18, 1e+19, 1e+20, 1e+21], "seebeck_coefficient_microvolt_per_K": {"300 K": [533, 338, 166, 47], "600 K": [640, 443, 251, 78], "900 K": [687, 489, 292, 105]}, "seebeck_coefficient_with_scattering_by_density_of_states_microvolt_per_K": {"300 K": [454, 260, 90, 55], "600 K": [569, 372, 188, 79], "900 K": [638, 440, 249, 93]}, "seebeck_coefficient_by_axis_microvolt_per_K": {"best conducting": {"300 K": [538, 343, 172, 51], "600 K": [649, 451, 260, 83], "900 K": [694, 496, 299, 108]}, "second": {"300 K": [514, 318, 139, -13], "600 K": [593, 395, 200, 6], "900 K": [631, 432, 235, 43]}, "third": {"300 K": [500, 304, 122, -20], "600 K": [576, 378, 182, -6], "900 K": [618, 419, 222, 44]}}, "conductivity_over_relaxation_time_1e18_per_ohm_m_s": {"300 K": [0.032, 0.32, 2.9, 20], "600 K": [0.025, 0.25, 2.4, 19], "900 K": [0.022, 0.21, 2.1, 17]}, "conductivity_over_relaxation_time_by_axis_1e18_per_ohm_m_s": {"best conducting": {"300 K": [0.079, 0.78, 7.3, 56], "600 K": [0.066, 0.65, 6.3, 53], "900 K": [0.058, 0.58, 5.7, 48]}, "second": {"300 K": [0.011, 0.1, 0.89, 2.8], "600 K": [0.0064, 0.063, 0.57, 2.3], "900 K": [0.0042, 0.042, 0.39, 1.9]}, "third": {"300 K": [0.0074, 0.072, 0.58, 1.2], "600 K": [0.0039, 0.039, 0.33, 1.0], "900 K": [0.0024, 0.024, 0.22, 0.92]}}, "fermi_level_below_the_valence_band_top_eV": {"300 K": [-0.09, -0.03, 0.04, 0.19], "600 K": [-0.26, -0.14, -0.01, 0.18], "900 K": [-0.44, -0.26, -0.08, 0.17]}, "conductivity_mass_in_electron_masses": {"300 K": [0.88, 0.88, 0.97, 1.4], "600 K": [1.1, 1.1, 1.2, 1.5], "900 K": [1.3, 1.3, 1.3, 1.6]}, "seebeck_mass_in_electron_masses": {"300 K": [1.4, 1.4, 1.5, 1.6], "600 K": [1.6, 1.6, 1.6, 1.4], "900 K": [1.5, 1.5, 1.5, 1.3]}, "highest_power_factor_over_relaxation_time_1e10_W_per_m_K2_s": {"300 K": 9.0, "600 K": 19, "900 K": 25}, "doping_at_that_power_factor_per_cm3": {"300 K": 3e+20, "600 K": 3e+20, "900 K": 4e+20}, "seebeck_coefficient_at_that_power_factor_microvolt_per_K": {"300 K": 107, "600 K": 164, "900 K": 179}, "gap_of_these_bands_eV": 3.39}, "structure": {"cell": {"a": 6.623, "b": 6.696, "c": 8.032, "beta": 107.45}, "sites": [["Sr", "2e", 0.2447, 0.25, 0.4373], ["Ca", "2e", 0.2737, 0.25, 0.9451], ["Ge", "2e", 0.7328, 0.25, 0.8132], ["S", "2e", 0.9242, 0.25, 0.6311], ["S", "2e", 0.9263, 0.25, 0.0863], ["S", "4f", 0.4924, 0.0026, 0.2426]], "relaxed_in": "r²SCAN", "starting_structure": "a calculated one from the Alexandria database"}, "ground_state": {"method": "r²SCAN", "program": "dft", "energy_above_hull_meV_per_atom": 26, "magnetic_order": "none"}, "notes_on_the_results": {"notes": ["The bands are r²SCAN's, corrected by a fit to HSE06's own levels at 38 k-points. Near the edges the fit misses a point that is left out of it by about 2 meV, on average.", "The bands have a gap of 3.39 eV, against a gap of 2.76 eV in r²SCAN with spin–orbit coupling.", "Within 0.3 eV of their top, the valence bands have maxima at Γ (one valley).", "The values without an axis are for grains of all orientations side by side. In so low a symmetry the axes are the conductivity's principal ones, which are found anew at each doping and temperature. It can conduct under 5% as well along the second and along the third as it does at best, so the coefficient there is of little use."]}, "run_times": {"this_property": ["r²SCAN+SOC single point with band energies, 6 runs (14 atoms, 30 k-points): from 7 s (bands at 8 k-points) to 83 s (bands at 76 k-points) on 16 vCPUs, summing to 5.6 min.", "Gaussian-process model of a hybrid's correction to the bands, 3 runs: 2 to 3 s each on 4 vCPUs (AMD EPYC), summing to 7 s.", "HSE06+SOC single point with band energies, 2 runs (14 atoms, 18 k-points, light settings): 69 s (bands at 12 k-points) and 7.3 min (bands at 18 k-points) on 16 vCPUs.", "BoltzTraP2, band interpolation and Boltzmann transport (14 atoms, 12 bands, 376 irreducible k-points): 8 s on 4 vCPUs (AMD EPYC).", "BoltzTraP2, band interpolation and search for valleys (14 atoms, 12 bands, 376 irreducible k-points): 4 s on 4 vCPUs (AMD EPYC).", "Together these used 3.8 vCPU-hours."]}}